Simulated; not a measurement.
{"formula": "MgPt2Zn2", "space_group": "P4/mbm", "property": "plasma frequency and Fermi velocity", "method": {"name": "r²SCAN", "program": "The DFT code and BoltzTraP2 26.3.1", "known_error": "In our tests on 28 metals, its plasma frequencies missed the measured ones by 13% in the median and were mostly too high, most of all in the magnets Fe and FeSn, at 1.7 and 2.6 times the measured."}, "notes": ["BoltzTraP2 interpolated the bands from 345 irreducible k-points. The sums over the Fermi surface are at 300 K, without spin–orbit coupling. The plasma frequency is Drude's, unscreened. All electrons are taken to have one mean free path λ, which isn't calculated. Correlations that make electrons heavier are left out."], "structure": {"cell": {"a": 7.307, "c": 2.863}, "sites": [["Mg", "2a", 0, 0, 0], ["Pt", "4h", 0.1753, 0.6753, 0.5], ["Zn", "4g", 0.3772, 0.8772, 0]], "relaxed_in": "r²SCAN", "starting_structure": "a calculated one from the Open Quantum Materials Database"}, "values": {"plasma_frequency_eV": 5.84, "rms_fermi_velocity_1e5_m_per_s": 9.6, "resistivity_times_mean_free_path_1e-16_ohm_m2": 14.5, "lowest_plasma_frequency_eV": 5.08, "highest_plasma_frequency_eV": 6.19, "resistivity_times_mean_free_path_along_best_axis_1e-16_ohm_m2": 13.3, "resistivity_times_mean_free_path_along_worst_axis_1e-16_ohm_m2": 17.4}, "ground_state": {"method": "r²SCAN", "program": "dft", "energy_above_hull_meV_per_atom": 25, "magnetic_order": "none"}, "notes_on_the_results": {"notes": ["The plasma frequency is 6.19 eV in the ab plane and 5.08 along c, with a root mean square of 5.84. On their own k-mesh, these sums have 0.22 states per eV and atom at the Fermi level.", "The resistivity times λ is 13.3 × 10⁻¹⁶ Ω m² in the ab plane and 17.4 along c, with a harmonic mean of 14.5."]}, "run_times": {"this_property": ["r²SCAN single point with band energies (10 atoms, 288 k-points, bands at 66 k-points): 17 s on 4 vCPUs (AMD EPYC).", "r²SCAN single point with band energies, 4 runs (10 atoms, 288 k-points): from 10 s (bands at 150 k-points) to 13 s (bands at 320 k-points) on 16 vCPUs (AMD EPYC), summing to 47 s.", "BoltzTraP2, band interpolation and Boltzmann transport, 3 runs (10 atoms, 7 bands): from 11 s (150 irreducible k-points) to 13 s (66 irreducible k-points) on 4 vCPUs (Intel Xeon), summing to 35 s.", "Together these used 16 vCPU-minutes."]}}